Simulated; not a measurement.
{"material": "amorphous SiO₂/largely crystalline HfO₂ with an oxide layer of 75% Ta and 25% Pr", "family": "dipole layers between amorphous silica and largely crystalline hafnia", "design": {"dopant": "Pr", "codopant": "Ta", "share": 75}, "added_cations_1e14_per_cm2": {"Pr": 1.81, "Ta": 5.44}, "method": "Learned potentials made this structure. NEP89 quenched the two films, and PET-MAD relaxed them, and then, with every mass set to 25 u, melted the middle of the stack at 5000 K, held it at 3200 K for 4.5 ps, cooled it to 1400 K in 9 ps and then to 100 K, and relaxed it. r²SCAN in our DFT code at 500 eV (PAW, Γ point, dipole correction) then relaxed it for up to 12 steps, towards 0.12 eV/Å. Atoms tagged 0 stayed where the potentials put them, and those tagged 2 moved as one body. The undoped stacks' and crystalline oxides' values were calculated beforehand in our DFT code, with the same PAW files. A threshold shift is the vacuum step of a blank, which is the same stack with a layer of HfO₂, less this stack's. The learned potential is poor for open 4f shells, so it melted La in place of Pr, and only the DFT relaxation tells the two apart. There Pr is trivalent, with its 4f electrons held in the core, so their levels are left out of the gap.", "check_against_measurements": "This method missed its check: for six elements, differences between mean shifts were 0.32 V off, where 0.25 was allowed and predicting no change gives 0.44. That supports a large change's direction, and not its size. The other quantities are unchecked. No measured shift was compared for Pr.", "limits": "There is no silicon channel, gate metal or fixed charge, and the layer was put at the interface by hand. The potentials have no explicit long-range electrostatics. PET-MAD's energies favour large dipoles more than r²SCAN's do, so it probably exaggerates differences between layers. The slab's free faces can set its gap. The melt's height is fixed by an assumed volume for each oxide, which the added thickness mostly repeats.", "note": "This is one small glass. Its step scatters from glass to glass by 0.6 to 1.2 V, depending on the layer, so only the mean of many is a prediction. A state's shares are as our DFT code divides it among the atoms, and another division would give other shares.", "caution": "Some of these results are doubtful; see the notes after them.", "zero_of_the_shifts": "The blank only adds HfO₂ to HfO₂, which should shift nothing, yet its vacuum step lies 0.26 ± 0.05 V from that of the stack with no layer, for an unknown cause. So the zero of these shifts is unsure by about that much, and those from the blank were mostly more negative than the measured ones. This layer's mean shift is negative from the blank and positive from the stack with no layer, so the calculation doesn't show which way it moves a threshold.", "threshold_shift_of_all_cells_V": {"mean": -0.26, "standard_error": 0.074, "cells": 127, "mean_from_the_stack_with_no_layer": 0.009}, "r2SCAN": {"vacuum_step_hafnia_less_silica_eV": -1.998, "slab_gap_eV": 3.505, "highest_filled_state_shares": {"O": 0.95, "Si": 0.03, "Hf": 0.0, "Pr": 0.01, "Ta": 0.0}, "lowest_empty_state_shares": {"O": 0.34, "Si": 0.0, "Hf": 0.07, "Pr": 0.01, "Ta": 0.58}, "threshold_shift_V": 0.505, "largest_force_left_eV_per_angstrom": 0.115, "dopants": {"Pr": {"effective_coordination_number": 6.37, "oxygen_bond_angstrom": 2.416, "share_of_its_oxygens_on_Si": 0.21, "share_of_its_oxygens_on_Hf": 0.5}, "Ta": {"effective_coordination_number": 4.52, "oxygen_bond_angstrom": 1.917, "share_of_its_oxygens_on_Si": 0.17, "share_of_its_oxygens_on_Hf": 0.5}}, "Si_O_Si_bridges": 45, "oxygens_on_one_Si": 6, "O_O_bonds": 0}, "HSE06_on_that_structure": {"vacuum_step_hafnia_less_silica_eV": -2.119, "slab_gap_eV": 4.628}, "structure_from_the_learned_potentials": {"cell_angstrom": [10.5, 10.5, 30.0], "elements": "O Si Si O O Si Si O O Si O O Si O O O O O Si O O O O O O O O O Si O O Si O O O Si Si O O O Si O O O Si O O Si O O Si Si Si O Si O O O O Si O O Si Si Si O Si Si O O O O Hf Hf O Hf Hf O O O Hf Hf O O O O O O O O O O Hf O O O Hf Hf Hf O O O O O O Hf O Hf O O O O O O O O O Hf Hf Hf O O O Hf O O O Hf O O Hf Hf Hf O O Hf O O Hf O O Hf O Hf O Pr O Ta O O O Ta O O O O Ta Ta O O Pr O O Ta O Ta O O O O", "tags": "10001011111010010011000010101010111011110000100001011100011010100010011012111211221212221212222112122111222112121122222121111112121121222211112211111111111111111111111111", "positions_angstrom": [[10.273, 10.432, 10.453], [2.773, 7.508, 6.317], [5.548, 6.995, 7.121], [3.584, 1.217, 8.062], [2.644, 1.937, 10.36], [3.217, 6.475, 8.828], [10.482, 4.865, 10.777], [0.427, 9.258, 15.75], [4.074, 10.216, 10.196], [4.406, 9.882, 11.767], [8.309, 2.508, 9.414], [2.497, 7.604, 7.917], [2.75, 3.319, 11.229], [8.548, 8.969, 6.159], [0.393, 4.509, 6.896], [10.376, 8.629, 12.412], [6.854, 7.806, 7.633], [10.115, 5.268, 9.259], [3.877, 1.203, 9.629], [4.693, 8.288, 11.79], [9.142, 8.653, 8.73], [6.147, 5.694, 6.36], [2.276, 0.732, 5.93], [8.913, 0.657, 7.697], [1.375, 4.107, 10.899], [10.33, 0.14, 5.552], [10.49, 0.454, 13.423], [8.212, 4.478, 7.603], [9.944, 10.13, 12.063], [4.796, 1.503, 5.78], [9.255, 3.999, 11.383], [2.027, 4.667, 6.85], [3.179, 6.605, 10.423], [8.349, 10.173, 12.333], [5.244, 2.041, 9.967], [0.05, 9.358, 9.15], [5.367, 3.659, 9.809], [3.266, 10.331, 12.763], [5.796, 0.114, 12.183], [2.172, 7.564, 12.433], [6.69, 4.342, 7.06], [7.545, 0.778, 5.436], [4.416, 7.71, 6.165], [2.776, 3.269, 6.44], [7.207, 0.515, 11.569], [5.593, 3.934, 8.203], [2.401, 5.958, 5.882], [9.656, 5.201, 7.712], [9.346, 6.672, 7.101], [7.54, 2.073, 11.872], [8.824, 0.057, 6.164], [3.627, 7.095, 11.909], [0.806, 7.643, 11.558], [0.893, 8.225, 10.022], [1.202, 10.078, 6.257], [2.55, 5.073, 8.338], [4.798, 6.534, 8.482], [0.065, 6.225, 11.612], [4.018, 4.163, 10.541], [6.364, 1.635, 6.193], [6.688, 4.205, 10.586], [6.475, 1.238, 7.775], [7.965, 3.229, 10.836], [3.366, 1.736, 6.547], [7.773, 1.135, 8.759], [0.888, 9.844, 7.848], [4.996, 6.268, 14.481], [8.456, 7.984, 7.425], [6.737, 3.186, 5.948], [4.322, 6.103, 13.013], [7.368, 0.161, 9.981], [1.851, 8.677, 5.664], [4.624, 3.16, 20.41], [4.566, 2.192, 24.138], [6.638, 6.148, 17.116], [9.901, 0.63, 19.128], [0.98, 8.506, 20.419], [2.815, 1.043, 24.562], [1.108, 9.942, 18.95], [2.802, 2.07, 20.804], [2.813, 10.109, 23.035], [6.318, 10.108, 23.033], [0.958, 5.97, 15.738], [4.565, 3.445, 22.556], [9.685, 4.191, 17.026], [6.318, 8.735, 24.503], [9.816, 8.734, 24.514], [8.076, 8.697, 22.552], [4.286, 1.932, 18.708], [2.813, 6.296, 24.563], [6.254, 4.58, 20.91], [4.566, 0.72, 22.747], [9.813, 4.854, 23.039], [8.065, 5.972, 22.743], [6.316, 1.043, 24.561], [2.824, 9.837, 20.917], [8.033, 8.562, 20.443], [4.565, 7.442, 24.135], [3.027, 5.789, 18.945], [1.057, 8.696, 22.552], [8.068, 3.447, 22.554], [9.839, 9.865, 20.887], [8.045, 4.617, 19.093], [6.223, 9.787, 20.75], [1.064, 0.723, 22.746], [2.812, 4.856, 23.041], [4.564, 5.97, 22.748], [1.088, 3.281, 20.403], [4.0, 2.265, 15.903], [6.317, 3.484, 24.509], [4.188, 9.648, 18.745], [8.067, 0.723, 22.743], [1.127, 2.941, 15.496], [9.836, 7.282, 20.817], [1.064, 3.445, 22.559], [2.811, 8.735, 24.503], [6.315, 6.294, 24.562], [8.067, 2.19, 24.137], [6.315, 4.856, 23.038], [6.401, 5.922, 19.228], [4.566, 8.695, 22.552], [4.647, 7.079, 18.755], [2.637, 7.304, 20.314], [8.498, 2.639, 16.764], [6.337, 2.064, 20.432], [4.816, 4.504, 18.755], [9.895, 4.577, 20.901], [8.067, 7.442, 24.134], [1.17, 2.004, 18.796], [9.811, 3.482, 24.513], [9.661, 5.904, 19.35], [2.743, 0.706, 19.312], [1.062, 7.443, 24.136], [2.9, 4.609, 20.671], [9.812, 6.291, 24.564], [9.816, 10.104, 23.037], [9.815, 1.039, 24.564], [1.063, 5.971, 22.748], [4.536, 8.449, 20.434], [9.864, 2.069, 20.621], [0.23, 7.512, 18.515], [8.048, 3.144, 20.459], [2.815, 3.485, 24.514], [1.064, 2.189, 24.141], [1.009, 4.874, 18.813], [2.534, 1.302, 14.233], [6.502, 2.898, 16.949], [7.295, 7.557, 16.122], [8.428, 1.718, 14.992], [9.174, 7.184, 16.384], [4.996, 4.819, 15.243], [9.447, 0.128, 15.144], [6.047, 8.824, 16.908], [3.344, 9.961, 16.177], [8.166, 9.356, 15.305], [8.307, 1.982, 18.671], [4.746, 3.648, 16.705], [1.058, 4.309, 16.624], [2.912, 2.992, 12.774], [6.254, 7.307, 20.711], [6.266, 0.537, 18.536], [2.936, 4.536, 17.188], [6.545, 6.883, 14.515], [0.527, 7.64, 16.636], [4.213, 7.343, 15.407], [4.037, 8.517, 16.927], [9.751, 0.888, 16.925], [2.439, 7.456, 17.412], [8.285, 9.854, 18.9], [8.061, 7.142, 18.993]]}, "structure_after_r2SCAN": {"cell_angstrom": [10.5, 10.5, 30.0], "elements": "O Si Si O O Si Si O O Si O O Si O O O O O Si O O O O O O O O O Si O O Si O O O Si Si O O O Si O O O Si O O Si O O Si Si Si O Si O O O O Si O O Si Si Si O Si Si O O O O Hf Hf O Hf Hf O O O Hf Hf O O O O O O O O O O Hf O O O Hf Hf Hf O O O O O O Hf O Hf O O O O O O O O O Hf Hf Hf O O O Hf O O O Hf O O Hf Hf Hf O O Hf O O Hf O O Hf O Hf O Pr O Ta O O O Ta O O O O Ta Ta O O Pr O O Ta O Ta O O O O", "tags": "10001011111010010011000010101010111011110000100001011100011010100010011012111211221212221212222112122111222112121122222121111112121121222211112211111111111111111111111111", "positions_angstrom": [[10.235, 10.492, 10.36], [2.773, 7.508, 6.317], [5.548, 6.995, 7.121], [3.584, 1.217, 8.062], [2.634, 1.996, 10.327], [3.217, 6.475, 8.828], [10.457, 4.899, 10.783], [0.129, 9.511, 15.358], [4.091, 10.247, 10.147], [4.36, 9.906, 11.721], [8.304, 2.51, 9.414], [2.497, 7.604, 7.917], [2.753, 3.392, 11.178], [8.548, 8.969, 6.159], [0.393, 4.509, 6.896], [10.318, 8.727, 12.365], [6.854, 7.806, 7.633], [10.115, 5.268, 9.259], [3.873, 1.243, 9.621], [4.627, 8.311, 11.757], [9.142, 8.653, 8.73], [6.147, 5.694, 6.36], [2.276, 0.732, 5.93], [8.913, 0.657, 7.697], [1.361, 4.167, 10.9], [10.33, 0.14, 5.552], [10.46, 0.689, 13.168], [8.212, 4.478, 7.603], [9.922, 10.22, 11.942], [4.796, 1.503, 5.78], [9.242, 4.008, 11.387], [2.027, 4.667, 6.85], [3.077, 6.64, 10.399], [8.34, 10.283, 12.37], [5.237, 2.078, 9.986], [0.05, 9.358, 9.15], [5.364, 3.694, 9.799], [3.162, 10.357, 12.628], [5.762, 0.099, 12.183], [2.106, 7.611, 12.437], [6.69, 4.342, 7.06], [7.545, 0.778, 5.436], [4.416, 7.71, 6.165], [2.776, 3.269, 6.44], [7.145, 0.558, 11.56], [5.593, 3.934, 8.203], [2.401, 5.958, 5.882], [9.656, 5.201, 7.712], [9.346, 6.672, 7.101], [7.456, 2.117, 11.836], [8.824, 0.057, 6.164], [3.54, 7.141, 11.854], [0.746, 7.684, 11.562], [0.882, 8.257, 10.037], [1.202, 10.078, 6.257], [2.55, 5.073, 8.338], [4.798, 6.534, 8.482], [-0.009, 6.272, 11.616], [4.007, 4.229, 10.476], [6.364, 1.635, 6.193], [6.688, 4.253, 10.558], [6.475, 1.238, 7.775], [7.946, 3.262, 10.816], [3.366, 1.736, 6.547], [7.773, 1.135, 8.759], [0.888, 9.844, 7.848], [4.888, 6.35, 14.283], [8.456, 7.984, 7.425], [6.737, 3.186, 5.948], [4.228, 6.059, 12.84], [7.367, 0.168, 9.993], [1.851, 8.677, 5.664], [4.329, 3.534, 19.967], [4.262, 2.568, 23.653], [6.345, 6.435, 16.751], [9.604, 0.991, 18.672], [0.681, 8.865, 19.932], [2.511, 1.419, 24.078], [0.822, 10.325, 18.484], [2.501, 2.432, 20.302], [2.509, 10.485, 22.55], [6.014, 10.484, 22.548], [0.707, 6.19, 15.302], [4.262, 3.821, 22.072], [9.379, 4.45, 16.579], [6.014, 9.111, 24.018], [9.512, 9.11, 24.03], [7.773, 9.073, 22.067], [3.976, 2.36, 18.2], [2.509, 6.672, 24.079], [5.959, 4.939, 20.457], [4.262, 1.096, 22.263], [9.509, 5.23, 22.554], [7.761, 6.349, 22.259], [6.013, 1.419, 24.076], [2.531, 10.22, 20.432], [7.734, 8.93, 19.968], [4.261, 7.818, 23.65], [2.719, 6.126, 18.473], [0.753, 9.072, 22.067], [7.764, 3.823, 22.07], [9.544, 10.235, 20.409], [7.748, 4.989, 18.639], [5.917, 10.172, 20.267], [0.761, 1.1, 22.261], [2.508, 5.232, 22.557], [4.26, 6.346, 22.264], [0.78, 3.659, 19.92], [3.647, 2.391, 15.573], [6.013, 3.86, 24.025], [3.895, 10.034, 18.27], [7.764, 1.099, 22.258], [0.813, 3.157, 15.047], [9.527, 7.651, 20.344], [0.76, 3.821, 22.074], [2.507, 9.112, 24.018], [6.011, 6.671, 24.077], [7.764, 2.566, 23.652], [6.011, 5.232, 22.554], [6.099, 6.284, 18.797], [4.262, 9.071, 22.067], [4.342, 7.447, 18.311], [2.337, 7.678, 19.838], [8.191, 2.916, 16.283], [6.03, 2.44, 19.935], [4.514, 4.878, 18.353], [9.588, 4.952, 20.423], [7.763, 7.818, 23.65], [0.872, 2.402, 18.286], [9.507, 3.858, 24.028], [9.36, 6.281, 18.867], [2.441, 1.075, 18.816], [0.758, 7.819, 23.651], [2.585, 4.979, 20.225], [9.508, 6.667, 24.079], [9.512, 10.48, 22.552], [9.511, 1.415, 24.079], [0.759, 6.347, 22.263], [4.226, 8.826, 19.96], [9.588, 2.436, 20.166], [-0.028, 7.882, 18.071], [7.762, 3.507, 19.978], [2.511, 3.861, 24.029], [0.76, 2.565, 23.656], [0.692, 5.246, 18.362], [2.278, 1.365, 13.99], [6.189, 2.967, 16.579], [7.072, 7.823, 15.783], [8.133, 1.956, 14.532], [8.934, 7.379, 16.022], [4.844, 4.95, 15.097], [9.144, 0.379, 14.733], [5.784, 9.116, 16.543], [3.042, 10.136, 15.706], [7.889, 9.602, 15.048], [8.045, 2.335, 18.226], [4.399, 3.711, 16.462], [0.758, 4.519, 16.179], [2.953, 3.083, 12.71], [5.951, 7.692, 20.256], [5.991, 0.866, 18.091], [2.612, 4.716, 16.819], [6.409, 7.02, 14.201], [0.289, 7.878, 16.182], [4.07, 7.506, 15.084], [3.811, 8.758, 16.511], [9.446, 1.186, 16.479], [2.177, 7.702, 16.967], [8.0, 10.213, 18.436], [7.756, 7.53, 18.517]]}, "notes_on_the_results": {"known_limit": "Where our DFT code holds a lanthanide's 4f shell in the core, it uses pslibrary's PAW files with an added f projector. That projector was set by agreement with VASP, so a repeat in VASP isn't wholly independent. "}, "run_times": ["melt and quench of 2 cells with the learned potential PET-MAD, 64 runs (170 atoms): 3,091 to 5,997 s each on 4 vCPUs (AMD EPYC, Intel Xeon).", "r²SCAN relaxation in our DFT code, 128 runs (170 atoms): 136 to 836 s each on 16 vCPUs (AMD EPYC, Intel Xeon).", "HSE06 single point in our DFT code, 4 runs (170 atoms): 491 to 578 s each on 16 vCPUs (AMD EPYC)."]}